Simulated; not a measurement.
{"material": "amorphous In₅₁Ge₂₆Si₂₃ oxide", "nominal_atomic_percent": {"Ge": 9.47, "In": 18.58, "O": 63.57, "Si": 8.38}, "how_its_cells_were_made": "The learned potential PET-MAD-S 1.6 cooled 6 melts of about 97 atoms (starting temperature 3400 to 4300 K) at 76 to 94 K/ps, with its pressure corrected to DFT's, to 45% of their starting temperature, and then to 300 K in a few ps. VASP, in r²SCAN+rVV10 without spin, then relaxed each glass's atoms and volume at 0 K. Springs kept the hot anions from pairing. So fast a quench leaves more disorder than a real glass has, and the composition may really crystallise or unmix.", "cells": 6, "density": {"method": "The volume that VASP's r²SCAN+rVV10 gave after the learned potential's quench.", "known_error": "It was 4% from the measured density (root mean square) in 45 oxide glasses and dense films.", "g_per_cm3": 5.1}, "thermal_conductivity": {"method": "Calculated by the harmonic theory of Allen and Feldman, in r²SCAN+rVV10 without spin, by our plane-wave PAW DFT code. That relaxed each cell's atoms again at its volume, to 0.003 eV/Å, and found its force constants by perturbation theory, at 500 eV and Γ. They were interpolated to 4×4×4 wavevectors, with the long-ranged forces of the Born charges. A mode's diffusivity sums its couplings to the others by the heat flux, and we gave that sum's delta function a Gaussian's standard deviation of 1.2 meV, which is four spacings of the lower half of the modes. The modes have Bose–Einstein statistics, and the structure is frozen at every temperature. Anharmonicity, the long free paths of sound waves, any electrons' heat and a film's interfaces are left out.", "known_error": "It usually reads low, and it failed its check on films. For about 55 bulk oxide glasses at room temperature, it gave a median 0.8 of the measured value, and 0.65 to 1.1 for eight in ten. About a quarter of those were measured as diffusivities, which we multiplied by our own heat capacities. For 19 oxide and nitride films the median was 0.8 too, but that range was 0.5 to 1.6, and it predicted the changes between one laboratory's films no better than assuming none. In–Zn and In–Ga–Zn oxides read 0.45 to 0.75, and no oxide of Hf or Zr could be checked. Other temperatures are nearly unchecked, and the cold values can be much lower still, as Si₃N₄'s was at 100 K.", "numerical_tests": "In tests on three to fourteen oxide cells each, other k-points, a higher cutoff or HSE06 moved the value at 300 K by under 2%. Twice the atoms moved Al₂O₃'s by 2%, and SiO₂'s by −1 ± 8%. VASP's force constants, with our own sum, agreed within 3% in two cells.", "cautions": ["Some of these results are doubtful; see the notes after them."], "at_300_k_w_per_m_k": 0.616, "its_standard_error_over_the_cells": 0.01, "by_cell_at_300_k_w_per_m_k": {"1": 0.61, "2": 0.659, "3": 0.601, "4": 0.617, "5": 0.615, "6": 0.592}, "thermal_diffusivity_at_300_k_mm2_per_s": 0.276, "by_temperature_w_per_m_k": {"100 K": 0.378, "150 K": 0.478, "200 K": 0.542, "250 K": 0.585, "300 K": 0.616, "400 K": 0.655, "500 K": 0.677, "600 K": 0.691}, "notes_on_the_results": {"cautions": ["In cells 4 and 6, some interpolated modes away from Γ are imaginary, and are left out."]}}, "minimum_thermal_conductivity": {"method": "Cahill and Pohl's formula, for comparison, with the speeds of sound from Voigt's averages of VASP's r²SCAN+rVV10 elastic constants. For those a learned potential proposed how the ions follow a strain.", "known_error": "For about 75 oxides and nitrides, the value at 300 K was a median 1.0 times the measured one, and 0.7 to 1.6 for eight in ten. Such cells' Young's moduli average about a fifth under the measured ones, so the speeds are probably a tenth low.", "longitudinal_and_transverse_speeds_km_per_s": [4.77, 2.42], "at_300_k_w_per_m_k": 0.87, "at_high_temperature_w_per_m_k": 0.96}, "thermodynamics": {"method": "Our harmonic sums over the same r²SCAN+rVV10 modes of our DFT code, at constant volume.", "known_error": "They weren't checked against measurements. They leave out anharmonicity, expansion, the glass transition and the configurational entropy.", "heat_capacity_j_per_g_k": {"100 K": 0.19, "150 K": 0.276, "200 K": 0.344, "250 K": 0.397, "300 K": 0.438, "400 K": 0.494, "500 K": 0.529, "600 K": 0.551}, "vibrational_entropy_at_300_k_j_per_k_and_mole_of_atoms": 19.5, "zero_point_energy_mev_per_atom": 76.6}, "vibrations": {"method": "Our sums over the same harmonic r²SCAN+rVV10 modes and Allen–Feldman diffusivities of our DFT code, with the cells pooled. A participation ratio is 1 where all atoms share a mode's energy equally.", "known_error": "They weren't checked against measurements. In four cells of various glasses, VASP's wavenumbers agreed within about 5 cm⁻¹ (root mean square). So small a cell describes the lowest band poorly, and overstates a localised mode's participation ratio.", "columns": ["per cent of the modes", "their mean diffusivity in mm²/s", "per cent of the conductivity at 300 K", "their mean participation ratio at Γ", "per cent of the infrared intensity at Γ, by the Born charges of every cell"], "by_wavenumber_per_cm": {"0 to 100": [10.3, 0.561, 29.0, 0.26, 1.2], "100 to 200": [18.2, 0.377, 33.4, 0.36, 4.8], "200 to 300": [15.6, 0.24, 16.9, 0.39, 8.3], "300 to 400": [11.2, 0.16, 7.3, 0.28, 8.5], "400 to 500": [10.9, 0.151, 5.7, 0.24, 13.1], "500 to 600": [9.6, 0.146, 4.2, 0.19, 12.8], "600 to 700": [6.7, 0.095, 1.5, 0.11, 9.2], "700 to 800": [4.8, 0.07, 0.6, 0.07, 8.1], "800 to 900": [4.8, 0.07, 0.5, 0.07, 11.4], "900 to 1000": [4.8, 0.112, 0.6, 0.09, 13.1], "1000 to 1100": [2.7, 0.09, 0.2, 0.06, 8.1], "1100 to 1200": [0.4, 0.072, 0.0, 0.02, 1.4]}}, "dielectric_response": {"method": "Perturbation theory in r²SCAN+rVV10 by our DFT code, on a shifted 2×2×2 mesh, with the ions' part from the harmonic modes at Γ. One soft mode can dominate that part in a cell, so these are medians over every cell.", "known_error": "These weren't themselves checked against measurements. In 356 oxide cells both constants were a median 2% above those of a method in VASP, whose static constant erred by about 25% against measured oxides. That one was 1.6 to 1.8 times too high for five of nine films with much La or Zr, and only 0.4 to 0.6 of the four highest measured constants, those of Nb₂O₅, SrTa₂O₆, LaLuO₃ and a bismuth borate.", "electronic_dielectric_constant": 3.41, "static_dielectric_constant": 11.7, "mean_born_charges_e": {"Ge": 3.41, "In": 3.25, "O": -1.88, "Si": 3.24}}, "run_times": ["r²SCAN+rVV10 relaxation, perturbation theory with a field and Allen–Feldman sums in our DFT code, 6 runs (96 to 99 atoms): 506 to 583 s each on 16 vCPUs (AMD EPYC)."]}